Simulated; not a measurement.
{"formula": "Ag2WTe4O12", "space_group": "C2/c", "property": "refractive index and optical absorption", "method": {"name": "r²SCAN by independent particles, moved to HSE06's gap, without excitons, local fields, phonons or spin–orbit coupling", "program": "dft", "known_error": "In our tests on 54 crystals with direct gaps over 1.2 eV, it missed the refractive index measured below the gap by 3% on average, while Abbe numbers were about a quarter too high, and absorption near the edge was often only half the measured."}, "notes": ["If p, d or f levels of W and Te form a band edge, spin–orbit coupling mixes them, which can brighten a weak or forbidden transition, though not one that parity forbids, and can shrink the spread between polarisations.", "The onsets share the error of HSE06's gap. In our tests on 25 oxides of early transition metals to which it gave 2 to 4 eV, HSE06 missed the measured gap, mostly an edge of absorption, by 0.4 eV on average, and was usually too wide.", "Coordinates of k are in the reciprocal axes of the conventional cell.", "The remaining notes are on the crystal's structure and ground state.", "r²SCAN puts Cu's and Ag's filled d levels too high, so such a compound's gap is typically 0.8 to 1.5 eV too narrow, and can close.", "With spin–orbit coupling a gap in r²SCAN is usually too narrow, so it needn't be nearer the real one than the gap without."], "caution": "Some of these results are doubtful; see the notes after them.", "values": {"refractive_index_at_long_wavelengths": 2.17, "electronic_permittivity": 4.7, "refractive_index_at_589_nm": 2.24, "refractive_index_at_589_nm_by_polarisation": {"along b": 2.19, "at 10° from a": 2.25, "at 25° from c": 2.29}, "birefringence_at_long_wavelengths": 0.09, "birefringence_at_589_nm": 0.106, "abbe_number": 21, "onset_of_direct_absorption_at_1_per_μm_eV": 3.9, "onset_above_band_gap_eV": 0.03, "onset_of_direct_absorption_at_10_per_μm_eV": 4.34, "direct_absorption_at_589_nm_per_μm": 0, "efficiency_of_an_ideal_solar_cell_0.5_μm_thick_by_direct_absorption_percent": 0.1}, "structure": {"cell": {"a": 17.688, "b": 5.711, "c": 11.513, "beta": 104.84}, "sites": [["Ag", "8f", 0.2146, 0.2268, 0.2681], ["W", "4e", 0, 0.338, 0.25], ["Te", "8f", 0.0919, 0.2131, 0.5962], ["Te", "8f", 0.1554, 0.3257, 0.9329], ["O", "8f", 0.0114, 0.3768, 0.6354], ["O", "8f", 0.0219, 0.1417, 0.1447], ["O", "8f", 0.108, 0.4, 0.3346], ["O", "8f", 0.1557, 0.1551, 0.7513], ["O", "8f", 0.1559, 0.4882, 0.5822], ["O", "8f", 0.2457, 0.0685, 0.0727]], "relaxed_in": "r²SCAN", "starting_structure": "a guess, made by putting other elements into another crystal's structure, and relaxing or resizing it with learned potentials"}, "ground_state": {"method": "r²SCAN", "program": "dft", "energy_above_hull_meV_per_atom": 0, "magnetic_order": "none"}, "notes_on_the_results": {"notes": ["Every transition is moved up by 1.01 eV, which makes the least direct gap 3.90 eV, as in HSE06. The band gap in HSE06 is 3.87 eV, and without phonons nothing is absorbed between the two.", "The transition across r²SCAN's least direct gap, at a point near k = (0.05, 0.49, −0.16), is weak: its Kane energy 2|p|²/m is 0.06 eV, as a mean over polarisations. The first transition at that point whose mean Kane energy is 1 eV or more lies 1.41 eV higher.", "Some polarisation reaches 1 per μm at 3.90 eV, and at 4.03 eV all of them do, a spread of 0.14 eV. The first polarisation lies along b and the last at 25° from a, 90° apart.", "Up to 11 eV, the mean ε₂, smoothed by 0.1 eV, has a peak of 6.5 at 6.4 eV.", "Spin–orbit coupling, which is left out, narrows the least direct gap by 0.09 eV, and may move the onsets by as much.", "The remaining notes are on the crystal's structure and ground state.", "The ground state's band edges weren't searched for again with spin–orbit coupling, so its gap with that may be too wide."]}, "run_times": {"this_property": ["HSE06 single point with band energies (38 atoms, 25 k-points, bands at 10 k-points): 72 s on 32 vCPUs (Intel Xeon).", "r²SCAN single point with independent-particle optics (38 atoms, 36 k-points, 316 bands, k·p interpolation between the k-points): 1.8 min on 16 vCPUs (Intel Xeon).", "r²SCAN single point with independent-particle optics (38 atoms, 36 k-points, 1 k-point for the optics, 71 empty bands): 24 s on 16 vCPUs (Intel Xeon).", "Together these used 74 vCPU-minutes."]}}